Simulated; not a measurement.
{"formula": "SrZn2Sb2", "space_group": "Amm2", "property": "Mössbauer parameters", "of": {"nucleus": "121Sb"}, "method": {"name": "r²SCAN+rVV10", "program": "dft", "known_error": "In our tests its isomer shifts missed 16 measured ones by 0.5 mm/s on average, and its quadrupole couplings missed 83 measured ones of various elements, three of them Sb's, by 10% in the median."}, "notes": ["The parameters are for atoms at rest. Velocities are for the γ ray of 37.13 keV. The coupling is eQVzz, for the ground level's tabulated quadrupole moment Q of −543 mb (Stone, IAEA, INDC(NDS)-0833, 2021). A site's number counts its element's sites in the structure's order.", "The isomer shift is against InSb, from the density at the nucleus by a straight line that is fitted to the measured shifts of 16 sites. In our tests that line put InSb itself at +0.47 mm/s, and not at zero. How well it ranks similar crystals hasn't been tested.", "Spin–orbit coupling is left out, which can move the gradients at and beside Sb. In our tests it moved some heavy elements' by next to nothing, and Bi's in Bi₂Se₃ by over half."], "caution": "Some of these results are doubtful; see the notes after them.", "values": {"sites": {"Sb1": {"isomer_shift_mm_per_s": 0.72, "quadrupole_coupling_mm_per_s": -1.15, "Vzz_1e21_V_per_m2": 2.62, "asymmetry": 0.45, "Vzz_axis": "along a"}, "Sb2": {"isomer_shift_mm_per_s": 0.93, "quadrupole_coupling_mm_per_s": 0.64, "Vzz_1e21_V_per_m2": -1.45, "asymmetry": 0.3, "Vzz_axis": "along b"}}, "mean_isomer_shift_mm_per_s": 0.83}, "structure": {"cell": {"a": 4.409, "b": 4.372, "c": 14.129}, "sites": [["Sr", "2a", 0, 0, 0], ["Zn", "2a", 0, 0, 0.2905], ["Zn", "2b", 0.5, 0, 0.7862], ["Sb", "2a", 0, 0, 0.68], ["Sb", "2b", 0.5, 0, 0.4116]], "relaxed_in": "r²SCAN+rVV10", "starting_structure": "a calculated one from the Alexandria database"}, "ground_state": {"method": "r²SCAN+rVV10", "program": "dft", "energy_above_hull_meV_per_atom": 65, "magnetic_order": "none"}, "notes_on_the_results": {"notes": ["At Sb2, a coarser mesh of k-points changes the quadrupole coupling by 0.04 mm/s.", "By Löwdin's projections, Sb1's valence shell holds 1.70 s and 4.37 p electrons, of which the p orbital along the axis of Vzz holds 1.45 electrons, and the two across it 1.46 each on average; Sb2's valence shell holds 1.61 s and 4.32 p electrons, of which the p orbital along the axis of Vzz holds 1.43 electrons, and the two across it 1.45 each on average. These counts move charge from anions to cations, so they compare only between sites with like neighbours, and to about 0.03 electron. In our tests an imbalance of under 0.2 electron followed the gradient poorly. In a few test crystals an s electron was worth about −19 mm/s of shift, and a p electron +1.", "The remaining notes are on the crystal's structure and ground state.", "The crystal lies 65 meV per atom above another structure of this formula, a measured one (COD 7221361) in space group P-3m1.", "The ground state's bands, in r²SCAN+rVV10, touch or overlap only slightly, and that functional can close a real gap."]}, "run_times": {"this_property": ["r²SCAN+rVV10 single point with electric field gradients, 2 runs (5 atoms): 9 s (1,350 k-points) and 27 s (2,940 k-points) on 16 vCPUs (Intel Xeon).", "r²SCAN+rVV10 single point (5 atoms, 672 k-points): 49 s on 4 vCPUs (Intel Xeon).", "Together these used 13 vCPU-minutes."]}}